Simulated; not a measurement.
{"formula": "BaRh2As2", "space_group": "I4/mmm", "property": "Bader charges", "method": {"name": "r²SCAN, with Bader's analysis of the density", "program": "our DFT code", "known_error": "In our tests on over 100 crystals, our DFT code's and VASP's mean charges of an element differed by 0.01 e in the median, and by about 0.3 e at most, in perchlorates, where our DFT code's match a calculation with all the electrons."}, "notes": ["A Bader charge is not an oxidation state: in a salt it's usually smaller, and in an alloy it also counts how the atoms share the space.", "Our own script averages the atoms' charges, and gives any maximum of the density on a bond between two like atoms of a non-metal or metalloid to those atoms.", "Electrons between the atoms, as in an electride, count as an atom's unless the density has a maximum there."], "values": {"mean_charges_e": {"Ba": 1.29, "Rh": -0.25, "As": -0.4}, "mean_basin_volumes_Å3": {"Ba": 26.5, "Rh": 18.2, "As": 22.0}}, "structure": {"cell": {"a": 4.053, "c": 13.035}, "sites": [["Ba", "2a", 0, 0, 0], ["Rh", "4d", 0, 0.5, 0.25], ["As", "4e", 0, 0, 0.355]], "relaxed_in": "r²SCAN", "starting_structure": "a calculated one from the Materials Project"}, "ground_state": {"method": "r²SCAN", "program": "our DFT code", "energy_above_hull_meV_per_atom": 0, "magnetic_order": "none"}, "run_times": {"this_property": ["Our DFT code, r²SCAN single point with Bader charges (5 atoms, 800 k-points): 17 s on 4 vCPUs (Intel Xeon)."]}}